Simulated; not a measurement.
{"formula": "Ti3IrO", "space_group": "Cmcm", "property": "Bader charges", "method": {"name": "r²SCAN, with Bader's analysis of the density", "program": "our DFT code", "known_error": "In our tests on over 100 crystals, our DFT code's and VASP's mean charges of an element differed by 0.01 e in the median, and by about 0.3 e at most, in perchlorates, where our DFT code's match a calculation with all the electrons."}, "notes": ["Sites are numbered by element in the order of the structure's list, and are given only where an element's atoms differ by 0.05 e or more.", "A Bader charge is not an oxidation state: in a salt it's usually smaller, and in an alloy it also counts how the atoms share the space.", "Our own script averages the atoms' charges, and gives any maximum of the density on a bond between two like atoms of a non-metal or metalloid to those atoms.", "Electrons between the atoms, as in an electride, count as an atom's unless the density has a maximum there.", "The values leave out spin–orbit coupling."], "values": {"mean_charges_e": {"Ti": 1.31, "Ir": -2.43, "O": -1.5}, "charges_of_unlike_sites_e": {"Ti1": 1.11, "Ti2": 1.41}, "mean_basin_volumes_Å3": {"Ti": 10.4, "Ir": 25.7, "O": 10.1}}, "structure": {"cell": {"a": 2.993, "b": 10.837, "c": 8.277}, "sites": [["Ti", "4c", 0, 0.0438, 0.25], ["Ti", "8f", 0, 0.3689, 0.0515], ["Ir", "4c", 0, 0.7458, 0.25], ["O", "4a", 0, 0, 0]], "relaxed_in": "r²SCAN", "starting_structure": "a calculated one from the Open Quantum Materials Database"}, "ground_state": {"method": "r²SCAN", "program": "our DFT code", "energy_above_hull_meV_per_atom": 0, "magnetic_order": "none"}, "run_times": {"this_property": ["Our DFT code, r²SCAN single point with Bader charges (10 atoms, 648 k-points): 26 s on 4 vCPUs (AMD EPYC)."]}}